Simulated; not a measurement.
{"formula": "GdIrGe", "space_group": "Pnma", "property": "magnetic moments under pressure", "method": {"name": "r²SCAN, from cells of slightly less and more volume with the shape and atoms relaxed, at 0 K", "program": "dft", "known_error": "In our tests of r²SCAN on three strongly magnetic metals, the net moment's fall with pressure was within 12% of the measured one in two of them, but three times too small in YFe₂, and in 29 crystals whose d ln m/d ln V was 1 or more, another meta-GGA found no magnetic order in half, and typically differed by a factor of two in the rest."}, "notes": ["The values leave out spin–orbit coupling.", "The remaining notes are on the crystal's structure and ground state.", "r²SCAN can choose the wrong magnetic order in a metal."], "caution": "Some of these results are doubtful; see the notes after them.", "values": {"log_moment_slope_with_log_volume": 0.01, "hydrostatic_bulk_modulus_GPa": 138}, "structure": {"cell": {"a": 6.979, "b": 4.344, "c": 7.538}, "sites": [["Gd", "4c", 0.0015, 0.25, 0.1912], ["Ir", "4c", 0.3413, 0.25, 0.9314], ["Ge", "4c", 0.2032, 0.25, 0.607]], "relaxed_in": "r²SCAN", "starting_structure": "a calculated one from the Materials Project"}, "ground_state": {"method": "r²SCAN", "program": "dft", "energy_above_hull_meV_per_atom": 0, "magnetic_order": "antiferromagnetic"}, "notes_on_the_results": {"notes": ["With 2% less and more volume (steps of 0.02 in ln V), and the shape and atoms relaxed, in the same magnetic order, the pressure changes by +2.89 and −2.62 GPa, which is a bulk modulus of 138 GPa. Each 1% of volume changes a by 0.38%, b by 0.33% and c by 0.30%.", "The integral of the spin density's size, which is 2.44 μB per atom, changes by −0.03% when squeezed and by +0.03% when stretched, so d ln m/d ln V is 0.01.", "Its elastic constants didn't settle whether the structure is mechanically stable, and these results are for it with its symmetry kept."]}, "run_times": {"this_property": ["r²SCAN relaxation in a fixed cell, 7 runs (24 atoms, 200 k-points, spin-polarised): from 1.7 min (2 steps) to 4.6 min (4 steps) on 16 vCPUs, summing to 21 min."]}}